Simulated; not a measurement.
{"formula": "Sr4MgPd", "space_group": "C2/c", "property": "orbital make-up of the electronic states", "method": {"name": "r²SCAN, with Löwdin's projections of the states", "program": "our DFT code", "known_error": "In our tests on 61 crystals, our DFT code and VASP agreed within 0.05 eV on a centre and 1 point on a share nine times in ten, but another choice of orbitals often changes a share by 10 to 60% of itself, and typically moves a centre by 0.1 eV, or by 0.3 for an early metal's d and 0.7 for a metal's p."}, "notes": ["Our DFT code projects the states on free atoms' orbitals, made orthogonal by Löwdin's method, and our own script averages over energy, so counts and shares are approximate.", "A shell's centre is the mean energy of the middle 80% of its filled states, over all its element's atoms, and its marks are the means around their 10% and 90% points. Its count includes its share of the bonds, so a formally empty shell has one too.", "Energies are from the Fermi level, and states are counted down to −12 eV. A shell may have gaps between its marks, so its centre is a mean and needn't be a level. Weight in a distant band can pull a mark far out, and the centre too.", "Densities of states are of both spins, and are converged to about 5%, except beside narrow peaks and in dips. Those at the Fermi level are averaged over about 0.1 eV, so beside a steep edge they take in its tail.", "The rest of the states lies in shells that aren't named, such as most elements' outer s, or in no orbital, as between the atoms. Most metals' empty p shells aren't projected on, so their neighbours' counts and shares take in part of that weight.", "The empty d shell of Sr is projected on for the shares, and not for the counts.", "The d shell of Sr is wide enough to take in part of the neighbours' states, so its weight at the Fermi level can be too high."], "values": {"filled_shells": {"Pd 4d": {"electrons_per_atom": 9.7, "centre_eV": -2.82, "lower_mark_eV": -3.1, "upper_mark_eV": -2.4}}, "states_at_the_fermi_level_per_eV_per_atom": 0.8, "mean_states_per_eV_per_atom_in_ranges_from_the_fermi_level": {"−1.5 to 0 eV": 0.61, "−0.3 to 0 eV": 0.75, "0 to 0.3 eV": 0.78, "0 to 1.5 eV": 1.02}, "shares_at_the_fermi_level_percent": {"Sr 4d": 69, "Pd 4d": 2, "the rest": 30}, "states_at_the_fermi_level_per_eV_per_atom_of_its_element": {"Sr 4d": 0.82, "Pd 4d": 0.092}}, "structure": {"cell": {"a": 9.89, "b": 14.352, "c": 7.041, "beta": 108.15}, "sites": [["Sr", "8f", 0.105, 0.1637, 0.0465], ["Sr", "8f", 0.2159, 0.4178, 0.3847], ["Mg", "4e", 0, 0.6274, 0.25], ["Pd", "4e", 0, 0.001, 0.25]], "relaxed_in": "r²SCAN", "starting_structure": "a calculated one from the Alexandria database"}, "ground_state": {"method": "r²SCAN", "program": "our DFT code", "energy_above_hull_meV_per_atom": 73, "magnetic_order": "none"}, "notes_on_the_results": {"notes": ["Within 1.5 eV of the Fermi level the density of states, per eV and atom and averaged over about 0.1 eV, is highest (1.24) at +1.20 eV. Within 1.5 eV of the Fermi level it is lowest (0.46) at −1.20 eV."]}, "run_times": {"this_property": ["Our DFT code, r²SCAN single point with density of states, 2 runs (12 atoms, 150 k-points, 810-point k-mesh for the density of states): 74 to 82 s each on 16 vCPUs (AMD EPYC).", "Of these, the runs added for the analysis of the shells (methods run: r²SCAN) used 20 vCPU-minutes.", "Of these, the runs added for the analysis of the Fermi level (methods run: r²SCAN) used 22 vCPU-minutes.", "A calculation may also rest on runs that weren't added for it."]}}